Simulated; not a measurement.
{"material": "monolayer ZrSe₂ on IrO₂(110)", "family": "contacts to monolayer semiconductors", "design": {"channel": "ZrSe2", "contact": "IrO2", "face": null}, "system": "monolayer ZrSe₂ on IrO₂(110)", "channel": "ZrSe₂", "contact": "IrO₂", "contact_structure": "rutile", "contact_face": "(110)", "method": "One unstrained sheet on a slab of the contact, relaxed in r²SCAN+rVV10 by our DFT code, with 0.1 eV of Gaussian smearing, from a structure that the learned potential PET-MAD had chosen and relaxed. The free sheet's HSE06 band edges, with spin–orbit shifts from r²SCAN in VASP, are placed by the electrostatic potential at the sheet's innermost atoms. The values are the cells' weighted mean.", "check_against_measurements": {"summary": "Against published spectra of 18 monolayers on clean conductors (such as those of Bruix et al.), hole barriers were 0.20 eV off (root mean square, and 0.64 at worst), and the change from one channel to another 0.13 eV off, while three monolayer transistors' electron barriers (Xing et al. and Liu et al.) were 0.16 to 0.63 eV under the calculated ones. The change from one contact to another is much less sure: in those spectra it was 0.23 eV off, no better than predicting no change (0.20), and in devices, mostly of thicker flakes that were calculated as one sheet, it was 0.34 eV off against 0.42, a gain that rests on one laboratory's series, with only 5 of 14 large calculated changes measured at half their size or more. One more measured contact gave no result, as its relaxation didn't settle. A later comparison, with one spectrum each of MoSSe, WSSe, PtTe₂, phosphorene, arsenene and PbI₂ (such as that of Sakano et al.), was worse: their hole barriers were 0.38 eV off (0.73 for phosphorene), and a change of channel 0.41 eV, against 0.73 for predicting none. Beyond those, only the dichalcogenides of Mo and W, PtSe₂, InSe and GaSe were compared. The other properties, the metallic compounds and most of the other contacts weren't.", "properties": {"electron barrier": {"bar": "missed, with an error of 0.23 eV in a change of contact in spectra, against 0.20 for predicting no change, though it met the bar in devices and, over all the spectra, for a change of channel", "least_change_taken_as_resolved": "0.45 eV"}, "hole barrier": {"bar": "missed, with an error of 0.23 eV in a change of contact in spectra, against 0.20 for predicting no change, though it met the bar in devices and, over all the spectra, for a change of channel", "least_change_taken_as_resolved": "0.45 eV"}}, "failed": {"a barrier's change between two contacts, against spectra": "an error in a change of 0.23 eV, against a bar of 0.40 and 0.20 for predicting no change, though it beat that against devices"}}, "limits": "This is an ideal, clean and static contact to an undoped sheet, unlike a metal that is evaporated straight onto one. The free sheet's edges are moved rigidly, which leaves out the contact's screening of the gap and the mixing of their states. Barriers read from transistors can be far lower. Only pure Fe, Co and Ni have spin, and no charge density wave is looked for, though a contact's free top layer can relax into one. The sheet can shift one thin slab's work function by up to about 0.3 eV.", "definitions": "The electron barrier is the sheet's conduction edge less the Fermi level, and the hole barrier the Fermi level less its valence edge. The spacing is between the two facing planes of atoms. The work of separation parts the two without letting either relax.", "free_sheet": {"structure": "1T", "lattice_A": [3.792, 3.792], "ionisation_energy_eV": 6.015, "electron_affinity_eV": 4.972}, "values": {"electron_barrier_eV": 0.674, "hole_barrier_eV": 0.368, "work_function_of_slab_underside_eV": 5.981, "vacuum_level_change_on_adding_sheet_eV": -0.378, "rigid_work_of_separation_J_per_m2": 0.412, "spacing_between_outer_planes_A": 2.207}, "cells": [{"contact_thickness": "9 planes", "contact_strains": [0.0386, -0.0399], "area_A2": 99.64, "weight": 0.5, "values": {"electron_barrier_eV": 0.664, "hole_barrier_eV": 0.378, "work_function_of_slab_underside_eV": 5.973, "vacuum_level_change_on_adding_sheet_eV": -0.379, "rigid_work_of_separation_J_per_m2": 0.409, "spacing_between_outer_planes_A": 2.216}, "largest_force_eV_per_A": 0.011, "structure_from_learned_potential": {"cell_A": [[0.0, 6.568, 0.0], [-15.169, 0.0, 0.0], [0.0, 0.0, 28.382]], "symbols": ["Zr", "Se", "Se", "Zr", "Se", "Se", "Zr", "Se", "Se", "Zr", "Se", "Se", "Zr", "Se", "Se", "Zr", "Se", "Se", "Zr", "Se", "Se", "Zr", "Se", "Se", "O", "O", "O", "O", "O", "O", "O", "O", "O", "O", "O", "O", "O", "O", "O", "Ir", "Ir", "Ir", "Ir", "Ir", "Ir", "Ir", "Ir", "Ir", "Ir", "O", "O", "O", "O", "O", "O", "O", "O", "O", "O", "O", "O", "O", "O", "O", "O", "O", "O", "O", "O", "Ir", "Ir", "Ir", "Ir", "Ir", "Ir", "Ir", "Ir", "Ir", "Ir", "O", "O", "O", "O", "O", "O", "O", "O", "O", "O", "O", "O", "O", "O", "O", "O", "O", "O", "O", "O", "Ir", "Ir", "Ir", "Ir", "Ir", "Ir", "Ir", "Ir", "Ir", "Ir", "O", "O", "O", "O", "O"], "positions_A": [[-17.123, 3.954, 19.826], [-17.123, 6.166, 21.356], [-15.216, 5.022, 18.272], [-19.015, 7.246, 19.771], [-19.02, 9.423, 21.37], [-17.103, 8.35, 18.232], [-13.323, 3.948, 19.835], [-13.321, 6.163, 21.362], [-11.426, 5.035, 18.268], [-15.222, 7.236, 19.791], [-15.223, 9.415, 21.382], [-13.327, 8.345, 18.239], [-9.528, 3.966, 19.826], [-9.522, 6.177, 21.352], [-7.637, 5.047, 18.245], [-11.428, 7.24, 19.783], [-11.42, 9.419, 21.379], [-9.54, 8.367, 18.224], [-5.746, 3.972, 19.816], [-5.742, 6.18, 21.346], [-3.84, 5.04, 18.258], [-7.637, 7.249, 19.758], [-7.631, 9.425, 21.368], [-5.734, 8.372, 18.216], [0.0, 0.061, 15.841], [-3.032, 0.013, 15.841], [-6.064, -0.054, 15.848], [-9.105, -0.045, 15.848], [-12.136, 0.026, 15.841], [-13.653, 4.577, 14.714], [-1.518, 4.575, 14.712], [-4.552, 4.562, 14.708], [-7.585, 4.555, 14.704], [-10.619, 4.565, 14.709], [-13.653, 2.005, 14.692], [-1.516, 2.003, 14.693], [-4.549, 1.99, 14.703], [-7.585, 1.984, 14.711], [-10.62, 1.993, 14.702], [-0.0, 3.291, 14.578], [-3.033, 3.283, 14.576], [-6.068, 3.272, 14.581], [-9.102, 3.274, 14.58], [-12.136, 3.287, 14.576], [-13.652, 0.008, 14.652], [-1.517, 0.006, 14.651], [-4.551, -0.007, 14.652], [-7.584, -0.012, 14.656], [-10.618, -0.003, 14.653], [0.0, 0.0, 13.352], [-3.034, 0.0, 13.352], [-6.068, 0.0, 13.352], [-9.102, 0.0, 13.352], [-12.135, 0.0, 13.352], [0.0, 3.284, 12.667], [-3.034, 3.284, 12.667], [-6.068, 3.284, 12.667], [-9.102, 3.284, 12.667], [-12.135, 3.284, 12.667], [-13.652, 1.256, 11.402], [-1.517, 1.256, 11.402], [-4.551, 1.256, 11.402], [-7.585, 1.256, 11.402], [-10.618, 1.256, 11.402], [-13.652, 5.312, 11.402], [-1.517, 5.312, 11.402], [-4.551, 5.312, 11.402], [-7.585, 5.312, 11.402], [-10.618, 5.312, 11.402], [0.0, 0.0, 11.402], [-3.034, 0.0, 11.402], [-6.068, 0.0, 11.402], [-9.102, 0.0, 11.402], [-12.135, 0.0, 11.402], [-13.652, 3.284, 11.402], [-1.517, 3.284, 11.402], [-4.551, 3.284, 11.402], [-7.585, 3.284, 11.402], [-10.618, 3.284, 11.402], [0.0, 3.284, 10.121], [-3.034, 3.284, 10.121], [-6.068, 3.284, 10.121], [-9.102, 3.284, 10.121], [-12.135, 3.284, 10.121], [0.0, 0.0, 9.475], [-3.034, 0.0, 9.475], [-6.068, 0.0, 9.475], [-9.102, 0.0, 9.475], [-12.135, 0.0, 9.475], [-13.652, 4.54, 8.075], [-1.517, 4.54, 8.075], [-4.551, 4.54, 8.075], [-7.585, 4.54, 8.075], [-10.618, 4.54, 8.075], [-13.652, 2.028, 8.075], [-1.517, 2.028, 8.075], [-4.551, 2.028, 8.075], [-7.585, 2.028, 8.075], [-10.618, 2.028, 8.075], [0.0, 3.284, 8.191], [-3.034, 3.284, 8.191], [-6.068, 3.284, 8.191], [-9.102, 3.284, 8.191], [-12.135, 3.284, 8.191], [-13.652, 0.0, 8.191], [-1.517, 0.0, 8.191], [-4.551, 0.0, 8.191], [-7.585, 0.0, 8.191], [-10.618, 0.0, 8.191], [0.0, 0.0, 7.0], [-3.034, 0.0, 7.0], [-6.068, 0.0, 7.0], [-9.102, 0.0, 7.0], [-12.135, 0.0, 7.0]]}, "structure_after_dft": {"cell_A": [[0.0, 6.568, 0.0], [-15.169, 0.0, 0.0], [0.0, 0.0, 28.382]], "symbols": ["Zr", "Se", "Se", "Zr", "Se", "Se", "Zr", "Se", "Se", "Zr", "Se", "Se", "Zr", "Se", "Se", "Zr", "Se", "Se", "Zr", "Se", "Se", "Zr", "Se", "Se", "O", "O", "O", "O", "O", "O", "O", "O", "O", "O", "O", "O", "O", "O", "O", "Ir", "Ir", "Ir", "Ir", "Ir", "Ir", "Ir", "Ir", "Ir", "Ir", "O", "O", "O", "O", "O", "O", "O", "O", "O", "O", "O", "O", "O", "O", "O", "O", "O", "O", "O", "O", "Ir", "Ir", "Ir", "Ir", "Ir", "Ir", "Ir", "Ir", "Ir", "Ir", "O", "O", "O", "O", "O", "O", "O", "O", "O", "O", "O", "O", "O", "O", "O", "O", "O", "O", "O", "O", "Ir", "Ir", "Ir", "Ir", "Ir", "Ir", "Ir", "Ir", "Ir", "Ir", "O", "O", "O", "O", "O"], "positions_A": [[-17.117, 3.982, 19.695], [-17.096, 6.207, 21.156], [-15.218, 4.982, 18.079], [-19.012, 7.269, 19.584], [-19.004, 9.411, 21.234], [-17.135, 8.404, 18.036], [-13.317, 3.981, 19.693], [-13.334, 6.206, 21.152], [-11.408, 5.017, 18.108], [-15.217, 7.264, 19.525], [-15.216, 9.392, 21.205], [-13.302, 8.403, 18.035], [-9.523, 3.994, 19.717], [-9.538, 6.216, 21.193], [-7.63, 5.051, 18.133], [-11.42, 7.268, 19.576], [-11.429, 9.408, 21.229], [-9.51, 8.417, 18.047], [-5.74, 3.995, 19.72], [-5.728, 6.218, 21.198], [-3.857, 5.024, 18.114], [-7.631, 7.277, 19.612], [-7.633, 9.424, 21.253], [-5.75, 8.419, 18.049], [-0.0, 0.104, 15.859], [-3.032, 0.028, 15.858], [-6.063, -0.063, 15.862], [-9.106, -0.057, 15.862], [-12.136, 0.043, 15.858], [-13.652, 4.585, 14.725], [-1.516, 4.583, 14.722], [-4.55, 4.566, 14.7], [-7.585, 4.557, 14.695], [-10.619, 4.569, 14.702], [-13.653, 2.004, 14.671], [-1.516, 2.002, 14.673], [-4.548, 1.985, 14.698], [-7.585, 1.977, 14.716], [-10.621, 1.988, 14.694], [0.0, 3.294, 14.626], [-3.032, 3.284, 14.625], [-6.067, 3.268, 14.629], [-9.102, 3.269, 14.629], [-12.136, 3.286, 14.625], [-13.652, 0.012, 14.663], [-1.517, 0.011, 14.662], [-4.551, -0.007, 14.662], [-7.585, -0.016, 14.667], [-10.618, -0.004, 14.662], [0.0, 0.0, 13.39], [-3.034, 0.0, 13.39], [-6.068, 0.0, 13.39], [-9.102, 0.0, 13.39], [-12.135, 0.0, 13.39], [0.0, 3.284, 12.714], [-3.034, 3.284, 12.714], [-6.068, 3.284, 12.714], [-9.102, 3.284, 12.714], [-12.135, 3.284, 12.714], [-13.652, 1.256, 11.444], [-1.517, 1.256, 11.444], [-4.551, 1.256, 11.444], [-7.585, 1.256, 11.444], [-10.618, 1.256, 11.444], [-13.652, 5.312, 11.444], [-1.517, 5.312, 11.444], [-4.551, 5.312, 11.444], [-7.585, 5.312, 11.444], [-10.618, 5.312, 11.444], [0.0, 0.0, 11.446], [-3.034, 0.0, 11.446], [-6.068, 0.0, 11.446], [-9.102, 0.0, 11.446], [-12.135, 0.0, 11.446], [-13.652, 3.284, 11.446], [-1.517, 3.284, 11.446], [-4.551, 3.284, 11.446], [-7.585, 3.284, 11.446], [-10.618, 3.284, 11.446], [0.0, 3.284, 10.167], [-3.034, 3.284, 10.167], [-6.068, 3.284, 10.167], [-9.102, 3.284, 10.167], [-12.135, 3.284, 10.167], [0.0, 0.0, 9.514], [-3.034, 0.0, 9.514], [-6.068, 0.0, 9.514], [-9.102, 0.0, 9.514], [-12.135, 0.0, 9.514], [-13.652, 4.54, 8.159], [-1.517, 4.54, 8.159], [-4.551, 4.54, 8.159], [-7.585, 4.54, 8.159], [-10.618, 4.54, 8.159], [-13.652, 2.028, 8.159], [-1.517, 2.028, 8.159], [-4.551, 2.028, 8.159], [-7.585, 2.028, 8.159], [-10.618, 2.028, 8.159], [0.0, 3.284, 8.25], [-3.034, 3.284, 8.25], [-6.068, 3.284, 8.25], [-9.102, 3.284, 8.25], [-12.135, 3.284, 8.25], [-13.652, 0.0, 8.25], [-1.517, 0.0, 8.25], [-4.551, 0.0, 8.25], [-7.585, 0.0, 8.25], [-10.618, 0.0, 8.25], [0.0, 0.0, 7.052], [-3.034, 0.0, 7.052], [-6.068, 0.0, 7.052], [-9.102, 0.0, 7.052], [-12.135, 0.0, 7.052]]}}, {"contact_thickness": "12 planes", "contact_strains": [0.0386, -0.0399], "area_A2": 99.64, "weight": 0.5, "values": {"electron_barrier_eV": 0.684, "hole_barrier_eV": 0.358, "work_function_of_slab_underside_eV": 5.99, "vacuum_level_change_on_adding_sheet_eV": -0.377, "rigid_work_of_separation_J_per_m2": 0.416, "spacing_between_outer_planes_A": 2.199}, "largest_force_eV_per_A": 0.015, "structure_from_learned_potential": {"cell_A": [[0.0, 6.568, 0.0], [-15.169, 0.0, 0.0], [0.0, 0.0, 31.598]], "symbols": ["Zr", "Se", "Se", "Zr", "Se", "Se", "Zr", "Se", "Se", "Zr", "Se", "Se", "Zr", "Se", "Se", "Zr", "Se", "Se", "Zr", "Se", "Se", "Zr", "Se", "Se", "O", "O", "O", "O", "O", "O", "O", "O", "O", "O", "O", "O", "O", "O", "O", "Ir", "Ir", "Ir", "Ir", "Ir", "Ir", "Ir", "Ir", "Ir", "Ir", "O", "O", "O", "O", "O", "O", "O", "O", "O", "O", "O", "O", "O", "O", "O", "O", "O", "O", "O", "O", "Ir", "Ir", "Ir", "Ir", "Ir", "Ir", "Ir", "Ir", "Ir", "Ir", "O", "O", "O", "O", "O", "O", "O", "O", "O", "O", "O", "O", "O", "O", "O", "O", "O", "O", "O", "O", "Ir", "Ir", "Ir", "Ir", "Ir", "Ir", "Ir", "Ir", "Ir", "Ir", "O", "O", "O", "O", "O", "O", "O", "O", "O", "O", "Ir", "Ir", "Ir", "Ir", "Ir", "Ir", "Ir", "Ir", "Ir", "Ir", "O", "O", "O", "O", "O", "O", "O", "O", "O", "O", "O", "O", "O", "O", "O"], "positions_A": [[-12.143, 7.18, 23.005], [-12.141, 9.359, 24.598], [-10.248, 8.292, 21.456], [-14.043, 10.464, 23.048], [-14.038, 12.676, 24.577], [-12.139, 11.533, 21.485], [-8.35, 7.188, 23.001], [-8.342, 9.367, 24.596], [-6.457, 8.312, 21.45], [-10.243, 10.463, 23.05], [-10.243, 12.676, 24.578], [-8.347, 11.552, 21.481], [-4.559, 7.195, 22.989], [-4.556, 9.373, 24.592], [-2.655, 8.312, 21.45], [-6.45, 10.483, 23.043], [-6.448, 12.69, 24.575], [-4.555, 11.564, 21.466], [-0.766, 7.188, 23.0], [-0.769, 9.367, 24.595], [1.141, 8.292, 21.455], [-2.668, 10.483, 23.042], [-2.663, 12.69, 24.574], [-0.763, 11.552, 21.479], [0.002, 0.013, 19.062], [-3.03, -0.059, 19.068], [-6.07, -0.057, 19.068], [-9.102, 0.013, 19.062], [-12.135, 0.056, 19.063], [-13.653, 4.573, 17.925], [-1.517, 4.561, 17.917], [-4.551, 4.554, 17.915], [-7.584, 4.562, 17.918], [-10.618, 4.574, 17.925], [-13.651, 2.002, 17.91], [-1.515, 1.99, 17.919], [-4.55, 1.982, 17.929], [-7.585, 1.99, 17.92], [-10.618, 2.002, 17.91], [0.001, 3.283, 17.786], [-3.033, 3.272, 17.79], [-6.067, 3.272, 17.79], [-9.101, 3.283, 17.786], [-12.135, 3.289, 17.789], [-13.652, 0.004, 17.871], [-1.517, -0.007, 17.872], [-4.55, -0.015, 17.876], [-7.584, -0.007, 17.872], [-10.618, 0.005, 17.872], [0.0, 0.0, 16.575], [-3.034, 0.0, 16.575], [-6.068, 0.0, 16.575], [-9.102, 0.0, 16.575], [-12.135, 0.0, 16.575], [0.0, 3.284, 15.874], [-3.034, 3.284, 15.874], [-6.068, 3.284, 15.874], [-9.102, 3.284, 15.874], [-12.135, 3.284, 15.874], [-13.652, 1.256, 14.626], [-1.517, 1.256, 14.626], [-4.551, 1.256, 14.626], [-7.585, 1.256, 14.626], [-10.618, 1.256, 14.626], [-13.652, 5.312, 14.626], [-1.517, 5.312, 14.626], [-4.551, 5.312, 14.626], [-7.585, 5.312, 14.626], [-10.618, 5.312, 14.626], [0.0, 0.0, 14.625], [-3.034, 0.0, 14.625], [-6.068, 0.0, 14.625], [-9.102, 0.0, 14.625], [-12.135, 0.0, 14.625], [-13.652, 3.284, 14.625], [-1.517, 3.284, 14.625], [-4.551, 3.284, 14.625], [-7.585, 3.284, 14.625], [-10.618, 3.284, 14.625], [0.0, 3.284, 13.342], [-3.034, 3.284, 13.342], [-6.068, 3.284, 13.342], [-9.102, 3.284, 13.342], [-12.135, 3.284, 13.342], [0.0, 0.0, 12.679], [-3.034, 0.0, 12.679], [-6.068, 0.0, 12.679], [-9.102, 0.0, 12.679], [-12.135, 0.0, 12.679], [-13.652, 4.54, 11.393], [-1.517, 4.54, 11.393], [-4.551, 4.54, 11.393], [-7.585, 4.54, 11.393], [-10.618, 4.54, 11.393], [-13.652, 2.028, 11.393], [-1.517, 2.028, 11.393], [-4.551, 2.028, 11.393], [-7.585, 2.028, 11.393], [-10.618, 2.028, 11.393], [0.0, 3.284, 11.397], [-3.034, 3.284, 11.397], [-6.068, 3.284, 11.397], [-9.102, 3.284, 11.397], [-12.135, 3.284, 11.397], [-13.652, 0.0, 11.397], [-1.517, 0.0, 11.397], [-4.551, 0.0, 11.397], [-7.585, 0.0, 11.397], [-10.618, 0.0, 11.397], [0.0, 0.0, 10.131], [-3.034, 0.0, 10.131], [-6.068, 0.0, 10.131], [-9.102, 0.0, 10.131], [-12.135, 0.0, 10.131], [0.0, 3.284, 9.47], [-3.034, 3.284, 9.47], [-6.068, 3.284, 9.47], [-9.102, 3.284, 9.47], [-12.135, 3.284, 9.47], [0.0, 0.0, 8.192], [-3.034, 0.0, 8.192], [-6.068, 0.0, 8.192], [-9.102, 0.0, 8.192], [-12.135, 0.0, 8.192], [-13.652, 3.284, 8.192], [-1.517, 3.284, 8.192], [-4.551, 3.284, 8.192], [-7.585, 3.284, 8.192], [-10.618, 3.284, 8.192], [-13.652, 1.256, 8.077], [-1.517, 1.256, 8.077], [-4.551, 1.256, 8.077], [-7.585, 1.256, 8.077], [-10.618, 1.256, 8.077], [-13.652, 5.312, 8.077], [-1.517, 5.312, 8.077], [-4.551, 5.312, 8.077], [-7.585, 5.312, 8.077], [-10.618, 5.312, 8.077], [0.0, 3.284, 7.0], [-3.034, 3.284, 7.0], [-6.068, 3.284, 7.0], [-9.102, 3.284, 7.0], [-12.135, 3.284, 7.0]]}, "structure_after_dft": {"cell_A": [[0.0, 6.568, 0.0], [-15.169, 0.0, 0.0], [0.0, 0.0, 31.598]], "symbols": ["Zr", "Se", "Se", "Zr", "Se", "Se", "Zr", "Se", "Se", "Zr", "Se", "Se", "Zr", "Se", "Se", "Zr", "Se", "Se", "Zr", "Se", "Se", "Zr", "Se", "Se", "O", "O", "O", "O", "O", "O", "O", "O", "O", "O", "O", "O", "O", "O", "O", "Ir", "Ir", "Ir", "Ir", "Ir", "Ir", "Ir", "Ir", "Ir", "Ir", "O", "O", "O", "O", "O", "O", "O", "O", "O", "O", "O", "O", "O", "O", "O", "O", "O", "O", "O", "O", "Ir", "Ir", "Ir", "Ir", "Ir", "Ir", "Ir", "Ir", "Ir", "Ir", "O", "O", "O", "O", "O", "O", "O", "O", "O", "O", "O", "O", "O", "O", "O", "O", "O", "O", "O", "O", "Ir", "Ir", "Ir", "Ir", "Ir", "Ir", "Ir", "Ir", "Ir", "Ir", "O", "O", "O", "O", "O", "O", "O", "O", "O", "O", "Ir", "Ir", "Ir", "Ir", "Ir", "Ir", "Ir", "Ir", "Ir", "Ir", "O", "O", "O", "O", "O", "O", "O", "O", "O", "O", "O", "O", "O", "O", "O"], "positions_A": [[-12.136, 7.217, 22.704], [-12.137, 9.343, 24.391], [-10.218, 8.359, 21.226], [-14.036, 10.503, 22.883], [-14.015, 12.728, 24.34], [-12.136, 11.498, 21.26], [-8.341, 7.222, 22.768], [-8.35, 9.363, 24.42], [-6.43, 8.373, 21.242], [-10.237, 10.503, 22.883], [-10.258, 12.729, 24.34], [-8.327, 11.541, 21.297], [-4.552, 7.232, 22.805], [-4.552, 9.379, 24.445], [-2.673, 8.373, 21.242], [-6.444, 10.517, 22.91], [-6.459, 12.739, 24.386], [-4.552, 11.574, 21.322], [-0.763, 7.222, 22.768], [-0.753, 9.364, 24.421], [1.115, 8.359, 21.226], [-2.66, 10.517, 22.91], [-2.644, 12.739, 24.386], [-0.777, 11.541, 21.297], [0.0, 0.027, 19.064], [-3.03, -0.068, 19.067], [-6.072, -0.068, 19.067], [-9.102, 0.028, 19.064], [-12.135, 0.096, 19.065], [-13.652, 4.588, 17.913], [-1.517, 4.569, 17.889], [-4.551, 4.556, 17.884], [-7.585, 4.569, 17.889], [-10.618, 4.588, 17.913], [-13.651, 2.001, 17.869], [-1.514, 1.982, 17.893], [-4.551, 1.971, 17.913], [-7.587, 1.982, 17.893], [-10.619, 2.001, 17.869], [0.001, 3.285, 17.825], [-3.033, 3.266, 17.828], [-6.068, 3.266, 17.828], [-9.102, 3.285, 17.825], [-12.135, 3.298, 17.826], [-13.652, 0.013, 17.864], [-1.517, -0.008, 17.863], [-4.551, -0.021, 17.868], [-7.584, -0.008, 17.863], [-10.618, 0.013, 17.864], [0.0, 0.0, 16.595], [-3.034, 0.0, 16.595], [-6.068, 0.0, 16.595], [-9.102, 0.0, 16.595], [-12.135, 0.0, 16.595], [0.0, 3.284, 15.91], [-3.034, 3.284, 15.91], [-6.068, 3.284, 15.91], [-9.102, 3.284, 15.91], [-12.135, 3.284, 15.91], [-13.652, 1.256, 14.662], [-1.517, 1.256, 14.662], [-4.551, 1.256, 14.662], [-7.585, 1.256, 14.662], [-10.618, 1.256, 14.662], [-13.652, 5.312, 14.662], [-1.517, 5.312, 14.662], [-4.551, 5.312, 14.662], [-7.585, 5.312, 14.662], [-10.618, 5.312, 14.662], [0.0, 0.0, 14.658], [-3.034, 0.0, 14.658], [-6.068, 0.0, 14.658], [-9.102, 0.0, 14.658], [-12.135, 0.0, 14.658], [-13.652, 3.284, 14.658], [-1.517, 3.284, 14.658], [-4.551, 3.284, 14.658], [-7.585, 3.284, 14.658], [-10.618, 3.284, 14.658], [0.0, 3.284, 13.389], [-3.034, 3.284, 13.389], [-6.068, 3.284, 13.389], [-9.102, 3.284, 13.389], [-12.135, 3.284, 13.389], [0.0, 0.0, 12.715], [-3.034, 0.0, 12.715], [-6.068, 0.0, 12.715], [-9.102, 0.0, 12.715], [-12.135, 0.0, 12.715], [-13.652, 4.54, 11.437], [-1.517, 4.54, 11.437], [-4.551, 4.54, 11.437], [-7.585, 4.54, 11.437], [-10.618, 4.54, 11.437], [-13.652, 2.028, 11.437], [-1.517, 2.028, 11.437], [-4.551, 2.028, 11.437], [-7.585, 2.028, 11.437], [-10.618, 2.028, 11.437], [0.0, 3.284, 11.444], [-3.034, 3.284, 11.444], [-6.068, 3.284, 11.444], [-9.102, 3.284, 11.444], [-12.135, 3.284, 11.444], [-13.652, 0.0, 11.444], [-1.517, 0.0, 11.444], [-4.551, 0.0, 11.444], [-7.585, 0.0, 11.444], [-10.618, 0.0, 11.444], [0.0, 0.0, 10.179], [-3.034, 0.0, 10.179], [-6.068, 0.0, 10.179], [-9.102, 0.0, 10.179], [-12.135, 0.0, 10.179], [0.0, 3.284, 9.517], [-3.034, 3.284, 9.517], [-6.068, 3.284, 9.517], [-9.102, 3.284, 9.517], [-12.135, 3.284, 9.517], [0.0, 0.0, 8.257], [-3.034, 0.0, 8.257], [-6.068, 0.0, 8.257], [-9.102, 0.0, 8.257], [-12.135, 0.0, 8.257], [-13.652, 3.284, 8.257], [-1.517, 3.284, 8.257], [-4.551, 3.284, 8.257], [-7.585, 3.284, 8.257], [-10.618, 3.284, 8.257], [-13.652, 1.256, 8.174], [-1.517, 1.256, 8.174], [-4.551, 1.256, 8.174], [-7.585, 1.256, 8.174], [-10.618, 1.256, 8.174], [-13.652, 5.312, 8.174], [-1.517, 5.312, 8.174], [-4.551, 5.312, 8.174], [-7.585, 5.312, 8.174], [-10.618, 5.312, 8.174], [0.0, 3.284, 7.055], [-3.034, 3.284, 7.055], [-6.068, 3.284, 7.055], [-9.102, 3.284, 7.055], [-12.135, 3.284, 7.055]]}}], "run_times": ["starting structure from the learned potential PET-MAD, 2 runs (114 to 144 atoms): 152 to 174 s each on 16 vCPUs (AMD EPYC).", "r²SCAN+rVV10 relaxation in our DFT code, 2 runs (114 to 144 atoms): 437 to 767 s each on 60 vCPUs (AMD EPYC).", "r²SCAN+rVV10 single point in our DFT code, 2 runs (114 to 144 atoms): 181 to 246 s each on 60 vCPUs (AMD EPYC).", "r²SCAN+rVV10 single points on the whole and its two parts in our DFT code, 2 runs (114 to 144 atoms): 372 to 482 s each on 60 vCPUs (AMD EPYC)."]}